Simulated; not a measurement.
{"formula": "Ba3Ir(CN)3", "space_group": "P6_3/m", "property": "spin–orbit splittings at the band edges", "method": {"name": "r²SCAN with spin–orbit coupling", "program": "dft", "known_error": "In our tests on 11 semiconductors with no atom heavier than tellurium, r²SCAN's split-off energies were typically 5% under the measured ones (in Carrier and Wei, arXiv:cond-mat/0403409), while its gaps are usually too narrow, and its spin splittings have had only one test against measurement (Sakano et al., arXiv:1205.3005)."}, "notes": ["The bands, and so the gap, were made self-consistent with spin–orbit coupling, with no atom moved.", "The crystal has an inversion, which with time reversal keeps every level twofold, so no band's spins are split."], "values": {"r²SCAN_gap_without_the_coupling_eV": 0.69, "r²SCAN_gap_with_the_coupling_eV": 0.69, "valence_top_at": "H", "conduction_bottom_at": "Γ", "valence_spin_splitting_meV": 0, "valence_spin_splitting_coefficient_α_eV_Å": 0, "conduction_spin_splitting_meV": 0, "conduction_spin_splitting_coefficient_α_eV_Å": 0}, "structure": {"cell": {"a": 9.267, "c": 5.793}, "sites": [["Ba", "6h", 0.3757, 0.0715, 0.25], ["Ir", "2c", "1/3", "2/3", 0.25], ["C", "6h", 0.1477, 0.6994, 0.25], ["N", "6h", 0.0303, 0.7262, 0.25]], "relaxed_in": "r²SCAN", "starting_structure": "a calculated one from the Materials Project"}, "ground_state": {"method": "r²SCAN", "program": "dft", "energy_above_hull_meV_per_atom": 0, "magnetic_order": "none"}, "notes_on_the_results": {"notes": ["Without the coupling, neither edge is a threefold level that lies clear of the other bands, so no split-off energy is given.", "The remaining notes are on the crystal's structure and ground state.", "At its size, the gap in r²SCAN is typically 20 to 40% too narrow, by our tests, and can be under half the real one."]}, "run_times": {"this_property": ["r²SCAN+SOC single point with band energies (20 atoms, 45 k-points, with a search for the band edges over many further k-points): 21 s on 16 vCPUs (AMD EPYC)."]}}